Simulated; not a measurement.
{"formula": "NbPt2", "space_group": "Immm", "property": "electron–phonon coupling and superconductivity", "method": {"name": "Harmonic phonons and their coupling to the electrons by linear response in PBEsol, with spin–orbit coupling, and then the isotropic Eliashberg equations, with an assumed μ* of 0.13, the conventional value (arXiv:cond-mat/9604124), which we take at the phonons' root mean square energy", "program": "dft", "known_error": "In our tests on 11 heavy superconductors it gave 0.4 to 3.4 times the measured transition temperatures, and typically 0.8 times."}, "notes": ["The mesh of phonons stands for a supercell 11 Å wide. The electrons' smearing of 0.4 eV, with which the phonons were calculated, can hide a weak charge-density wave. For the sums over the Fermi surface, the phonons and their coupling were interpolated onto a much denser mesh.", "A transition temperature of zero means that none was found down to 0.1 K.", "Our own script gets the gap at 0 K, which is Δ and not 2Δ, from the isotropic transition by Mitrović's fit, the coherence length from that gap, and the penetration depth from λ and the plasma energy, as means over directions for a crystal without defects.", "It's in PBEsol since the DFT code's linear response in r²SCAN doesn't take spin–orbit coupling."], "caution": "Some of these results are doubtful; see the notes after them.", "values": {"electron_phonon_coupling_lambda": 0.4, "lambda_by_the_element_that_moves": {"Nb": 0.14, "Pt": 0.26}, "three_lowest_branches_share_of_lambda_percent": 36, "most_strongly_coupled_share_of_the_zone_that_gives_half_of_lambda_percent": 37, "superconducting_temperature_K": 0.28, "superconducting_temperature_at_other_mu_star_K": {"0.10": 0.68, "0.16": 0}, "superconducting_temperature_anisotropic_K": 0.36, "superconducting_temperature_by_mcmillans_formula_K": 0.31, "superconducting_temperature_by_allen_and_dynes_formula_K": 0.32, "superconducting_gap_meV": 0.042, "london_penetration_depth_nm": 39, "coherence_length_nm": 2200, "sommerfeld_coefficient_with_phonon_enhancement_mJ_per_K2_per_mol_of_formula_units": 5.2, "states_of_both_spins_at_fermi_level_per_eV_per_atom": 0.53, "plasma_energy_eV": 5.9, "root_mean_square_fermi_speed_1e6_m_per_s": 0.63, "coupling_weighted_logarithmic_mean_phonon_energy_meV": 16, "coupling_weighted_root_mean_square_phonon_energy_meV": 18, "lambda_times_mean_square_phonon_energy_meV2": 130, "phonon_energy_below_which_half_of_lambda_lies_meV": 17, "highest_phonon_energy_meV": 34}, "structure": {"cell": {"a": 2.808, "b": 3.969, "c": 8.519}, "sites": [["Nb", "2a", 0, 0, 0], ["Pt", "4i", 0, 0, 0.3356]], "relaxed_in": "r²SCAN", "starting_structure": "a measured one from the Crystallography Open Database"}, "ground_state": {"method": "r²SCAN", "program": "dft", "energy_above_hull_meV_per_atom": 0, "magnetic_order": "none"}, "notes_on_the_results": {"notes": ["The values aren't for the structure given, but for the one to which it relaxes again in PBEsol without spin–orbit coupling, where its volume is 1.8% smaller.", "The anisotropic transition temperature is from equations that let the gap vary over the Fermi surface, and follow the density of states away from the Fermi level. At a quarter of that temperature, the middle 90% of the states at the Fermi level have gaps of 0.033 to 0.072 meV, a spread of 76% of their mean. With a transition under 1 K, that spread is unsure, and isn't among the values.", "With an eighth of the points on the mesh for the Fermi surface, λ comes out within 1%, and the transition within 0.1 K. The full mesh's density of states is within 3% of the converged one. The phonons' own mesh wasn't refined. At q = (0, 0.5, 0.5) and q = (0.5, 0, 0.5) in the reciprocal axes of the cell that is given, where a distortion would double the primitive cell, the phonons are merely interpolated, so an instability there could be missed.", "The remaining notes are on the crystal's structure and ground state.", "Learned potentials relaxed some other structures of this formula and put them higher, and DFT didn't calculate them, so one may still be lower."]}, "run_times": {"this_property": ["PBEsol single point (3 atoms, 200 k-points): 5 s on 4 vCPUs (AMD EPYC).", "PBEsol relaxation (3 atoms, 960 k-points, 5 steps): 11 s on 4 vCPUs (AMD EPYC).", "PBEsol relaxation (3 atoms, 4,608 k-points, 6 steps): 10 s on 16 vCPUs (AMD EPYC).", "PBEsol+SOC DFPT electron–phonon coupling with its ground state, Boltzmann resistivity and Eliashberg equations (3 atoms, 864 k-points, 32-point q-mesh, 16,384-point fine k- and q-mesh): 74 min on 60 vCPUs (AMD EPYC).", "Together these used 74 vCPU-hours."]}}